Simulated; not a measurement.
{"step": "Ta(HN(CH3)2)N* → TaN* + HN(CH3)2*", "face": "ε-TaN(10-11)", "about": "Part of a network of reactions for the thermal atomic layer deposition of TaN on itself. The slab was cut from the crystal at rev-vdW-DF2's lattice (a = 5.210, c = 2.913 Å), and is 9.2 Å thick, with its lowest 58% of atoms held and N outermost. In rev-vdW-DF2 it had the lowest surface energy of 12 endings with the film's own formula, of 4 low-index faces that aren't polar, each in its smallest cell. In rev-vdW-DF2's tests of this slab with Cl, CO and an adatom, a finer k-mesh than the energies' moved an energy of adsorption by up to 0.02 eV (0.7%), a wider cell (where the site was the same) by 0.006 eV (0.3%), and more held layers by 0.03 eV (1.1%), where the percentages are of those energies' mean size. Vibrations are taken on a rigid slab, so by the reduced mass the stretch of a bond to one of its N, other than H's, can be a quarter or more too low. The film is taken to be this form of the crystal, though it may grow in another, or be amorphous.", "method": "Plane-wave PAW DFT in our DFT code. rev-vdW-DF2 made the structures and vibrations, from starts that learned potentials proposed, and r²SCAN+rVV10, optB88-vdW and RPBE are single points on those structures. optB88-vdW is close kin to rev-vdW-DF2, so their agreement shows little, and RPBE has no dispersion, so it binds large fragments too weakly. A star marks what is adsorbed. Each fragment is alone in its cell on a clean face, where a film that grows is crowded and rough. Energies are electronic, with no zero-point energy unless they say so. The slab is Ta48N48, with its lowest 56 atoms held, in a cell of 1.12 nm² by 27.5 Å, with a dipole correction. Its k-mesh is 2×2 shifted for structures and 3×3 shifted for energies, which are extrapolated from a Gaussian smearing of 0.2 eV. Each energy had a search for lower electronic states. rev-vdW-DF2's also tested for a magnet, and the other methods have spin only where it found one. Wavenumbers are with the slab held still, so by the reduced mass the stretch of a bond to one of its atoms is too low, by up to about half where that atom is much the lighter. Reactants and products are each at their lowest found, and apart, from runs that aren't among those timed here. Atoms count as bonded within 1.22 times the sum of their covalent radii plus 0.1 Å, and hollows of different stacking aren't told apart.", "search": "The learned potential PET-MAD began 18 scans and 40 guesses with the bonds half made, and refined the lowest, which it also tried at 24 other places. Another learned potential climbed from 32 copies of the lowest tops. DFT tried 4 of the lowest paths, and a lower one may exist. Moves between sites and conformers are taken to be faster than the step. One calculator jumped between all these structures, which is the likely cause of any warning on its trajectory's energy.", "known_errors": ["Against 15 barriers of small molecules on Ru, Rh, Ir and NiAl, derived from measurements (three are those of functionals that match molecular beams, one of them RPBE), the mean absolute error was 0.41 eV (46% of the mean size) in rev-vdW-DF2, 0.50 (55%) in r²SCAN+rVV10, 0.35 (39%) in optB88-vdW and 0.16 (18%) in RPBE. On average rev-vdW-DF2 put the 7 from the gas 0.56 eV (77%) too low, the 5 splittings on the surface 0.29 eV (31%) too low and the 3 recombinations 0.28 eV (22%) too high. In rev-vdW-DF2, 29 differences between them of over 0.2 eV (0.87 on average) were 58% off, and 86% had the right sign. So rev-vdW-DF2 missed our pass mark (0.2 eV and 25%, with differences under 50% off and 85% right in sign). RPBE met it. Trends between faces are barely tested. No measured case had a halogen, a precursor or a large ligand, or was on Mo or a silicide.", "In all 26 whole reactions that were checked against tabulated enthalpies (of metal halides, carbonyls and RuO₄), all four methods put the way from the gaseous precursor to the film too far uphill, by a mean 1.6 to 1.9 eV a molecule (47% to 57% of the mean size). Their spread doesn't show this error, and how it's shared among the steps is unknown.", "A random 162 steps were searched again on PET-MAD alone, about three times as hard and from another seed. In rev-vdW-DF2 its top was over 0.1 eV lower (about 14% of a typical barrier) in 24, and that much higher in 11. Only 10 of the lower ones were converged saddles that lead to the products, and those were at most 0.5 eV lower.", "As a test of the program alone, VASP made r²SCAN+rVV10 single points on the same structures for 1099 steps of smaller fragments without spin. Its barriers differed from our DFT code's by a mean 0.004 eV (0.6% of their mean size), and by at most 0.03."], "outcome": "The top is a saddle that was converged on DFT's forces, with a negative curvature along its mode. DFT relaxations from its two sides gave the structures before and after it. Those could stop at 0.05 eV/Å, so either may be a shelf and no true minimum.", "top_above_the_reactants_eV": {"rev-vdW-DF2": 0.79, "r²SCAN+rVV10": 0.85, "optB88-vdW": 0.79, "RPBE": 0.87, "range": "0.08 eV, 10% of their mean size (0.06 eV without RPBE)"}, "reaction_energy_eV": {"rev-vdW-DF2": -0.17, "r²SCAN+rVV10": -0.12, "optB88-vdW": -0.19, "RPBE": -0.11, "range": "0.08 eV, 54% of their mean size (0.07 eV without RPBE)", "signs": "agree"}, "rates": {"about": "By transition-state theory, at kT/h over the highest in free energy of the top and the two sides, with no tunnelling, diffusion or count of equivalent paths. Where two fragments meet, a constant is per site, and is to be multiplied by both coverages. The adsorbate's atoms vibrate harmonically on a rigid slab, with imaginary modes and those under 50 cm⁻¹ raised to that, which understates the entropy of what is loosely bound.", "°C": [200, 300, 400], "forward": {"rev-vdW-DF2_zero_point_change_to_the_top_eV": -0.05, "rev-vdW-DF2_prefactor_over_the_top_at_300_°C_per_s": "9.6e+12", "log10_rate_constant_per_s": {"rev-vdW-DF2": [5.1, 6.5, 7.5], "r²SCAN+rVV10": [4.4, 5.9, 7.0], "optB88-vdW": [5.1, 6.5, 7.5], "RPBE": [4.3, 5.8, 6.9], "range": [0.8, 0.7, 0.6], "range_without_RPBE": [0.7, 0.6, 0.5]}}, "backward": {"rev-vdW-DF2_zero_point_change_to_the_top_eV": -0.06, "rev-vdW-DF2_prefactor_over_the_top_at_300_°C_per_s": "1.0e+13", "log10_rate_constant_per_s": {"rev-vdW-DF2": [3.5, 5.2, 6.4], "r²SCAN+rVV10": [3.2, 5.0, 6.2], "optB88-vdW": [3.1, 4.9, 6.2], "RPBE": [3.3, 5.0, 6.3], "range": [0.4, 0.3, 0.2], "range_without_RPBE": [0.4, 0.3, 0.2]}}}, "in_rev-vdW-DF2": {"apart": {"Ta(HN(CH3)2)N*": "Ta to 1 N and 4 Ta; N to 2 Ta", "TaN*": "Ta to 1 N and 4 Ta; N to 2 Ta", "HN(CH3)2*": "N to 1 Ta"}, "along_the_path": {"before": {"eV_against_the_top_on_the_structures_mesh": -0.63, "parting_Ta1–N6_Å": 2.3, "bonded": "Ta to 1 N and 4 Ta; N to 2 Ta"}, "top": {"eV_against_the_top_on_the_structures_mesh": 0.0, "parting_Ta1–N6_Å": 2.7, "bonded": "Ta to 1 N and 4 Ta; N to 1 Ta; N to 2 Ta"}, "after": {"eV_against_the_top_on_the_structures_mesh": -0.45, "parting_Ta1–N6_Å": 3.56, "bonded": "Ta to 1 N and 4 Ta; N to 1 Ta; N to 2 Ta"}}, "at_the_top": {"bonds_to_the_slab_Å": {"Ta1–N(s)": [2.14], "Ta1–Ta(s)": [2.67, 2.83, 3.08, 3.19], "N6–Ta(s)": [2.64], "N12–Ta(s)": [2.07, 2.25]}, "own_bonds_Å": {"Ta1–N6": 2.7, "C2–N6": 1.48, "N6–C8": 1.47, "Ta1–N12": 1.88}, "bader_charge_e": -0.48, "bader_charges_e": {"Ta1": 1.01, "C2": 0.29, "N6": -1.06, "C8": 0.29, "N12": -1.46}, "work_function_eV": {"clean": 4.28, "with_it": 3.25}, "d_band_centre_of_the_bonded_atoms_when_clean_eV": 0.9, "largest_move_of_a_slab_atom_Å": 0.23, "wavenumbers_cm-1": "146i 57 68 95 101 124 143 158 177 207 240 283 404 498 744 852 974 1001 1050 1107 1174 1217 1374 1393 1413 1417 1439 1446 1454 2847 2915 2927 2986 3023 3030 3034", "structure_Å": "Ta1 0.00 0.00 1.15; C2 -2.00 -2.30 2.66; H3 -2.13 -1.27 3.03; H4 -2.75 -2.50 1.88; H5 -2.15 -3.01 3.50; N6 -0.64 -2.45 2.08; H7 -0.58 -3.40 1.65; C8 0.45 -2.38 3.07; H9 0.23 -3.01 3.95; H10 1.38 -2.70 2.60; H11 0.57 -1.34 3.44; N12 -1.25 1.38 0.85; Ta(s) 1.03 0.28 -1.30; Ta(s) -2.44 0.29 -0.70; Ta(s) -0.37 2.74 -0.43; Ta(s) -0.37 -2.24 -0.53; N(s) 1.39 -1.27 0.14"}}, "run_times": ["a search for a fragment's poses with the learned potential PET-MAD (108 atoms): 857 s on 16 vCPUs (Intel Xeon).", "a search for a step's saddles with the learned potential PET-MAD (108 atoms): 1,141 s on 16 vCPUs (AMD EPYC).", "rev-vdW-DF2 search for a saddle and its ends in our DFT code, with the learned potential PET-MAD choosing the steps, 2 runs (108 atoms): 2,667 to 3,176 s each on 16 vCPUs (Intel Xeon).", "rev-vdW-DF2 relaxation of a slab in our DFT code (96 atoms): 72 s on 16 vCPUs (AMD EPYC).", "rev-vdW-DF2 single point on a slab in our DFT code, with a search for lower electronic states, 3 runs (96 to 108 atoms): 88 to 674 s each on 16 vCPUs (AMD EPYC, Intel Xeon).", "r²SCAN+rVV10 single point on a slab in our DFT code, with a search for lower electronic states, 2 runs (96 to 108 atoms): 280 to 359 s each on 16 vCPUs (AMD EPYC).", "optB88-vdW single point on a slab in our DFT code, with a search for lower electronic states, 2 runs (96 to 108 atoms): 127 to 171 s each on 16 vCPUs (AMD EPYC, Intel Xeon).", "RPBE single point on a slab in our DFT code, with a search for lower electronic states, 2 runs (96 to 108 atoms): 103 to 122 s each on 16 vCPUs (Intel Xeon).", "searches for saddles and their ends with a learned potential, and not DFT (108 atoms): 35 s on one shared H100.", "rev-vdW-DF2 force constants of an adsorbate by finite differences in our DFT code, 2 runs (108 atoms): 1,080 to 1,161 s each on 16 vCPUs (AMD EPYC)."]}